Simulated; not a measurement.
{"formula": "ScZnGaSi", "space_group": "Pmmm", "property": "electric field gradients and quadrupole couplings", "method": {"name": "r²SCAN", "program": "dft", "known_error": "In our tests on 74 crystals, 83 quadrupole couplings of various elements lay typically 10% from the measured ones, and within 25% four times in five, though small ones can be far off."}, "notes": ["The gradients are for atoms at rest. Vzz is the tensor's principal value of largest size. A coupling is the size of eQVzz/h, for the isotope's tabulated quadrupole moment Q (Stone, IAEA, INDC(NDS)-0833, 2021)."], "caution": "Some of these results are doubtful; see the notes after them.", "values": {"sites": {"Sc": {"Vzz_1e21_V_per_m2": -0.19, "asymmetry": 0.95, "isotope": "45Sc", "quadrupole_coupling_size_MHz": 1.0, "highest_NQR_line_MHz": 0.194}, "Zn": {"Vzz_1e21_V_per_m2": 2.44, "asymmetry": 0.48, "isotope": "67Zn", "quadrupole_coupling_size_MHz": 7.2, "highest_NQR_line_MHz": 2.07}, "Ga": {"Vzz_1e21_V_per_m2": 6.21, "asymmetry": 0.91, "Vzz_axis": "along b", "isotope": "69Ga", "quadrupole_coupling_size_MHz": 25.7, "highest_NQR_line_MHz": 14.5}, "Si": {"Vzz_1e21_V_per_m2": 5.02, "asymmetry": 0.24}}}, "structure": {"cell": {"a": 3.922, "b": 3.972, "c": 4.107}, "sites": [["Sc", "1a", 0, 0, 0], ["Zn", "1g", 0, 0.5, 0.5], ["Ga", "1d", 0.5, 0, 0.5], ["Si", "1f", 0.5, 0.5, 0]], "relaxed_in": "r²SCAN", "starting_structure": "a calculated one from the Alexandria database"}, "ground_state": {"method": "r²SCAN", "program": "dft", "energy_above_hull_meV_per_atom": 84, "magnetic_order": "none"}, "notes_on_the_results": {"notes": ["By Löwdin's projections, Ga's p orbital along the axis of Vzz holds 0.75 electrons, and the two across it 0.89 each on average. These counts move charge from anions to cations, so they compare only between sites with like neighbours, and to about 0.03 electron. In our tests an imbalance of under 0.2 electron followed the gradient poorly.", "At Sc, Zn and Si, a coarser mesh of k-points may change the gradient by up to a quarter, or by 0.04 × 10²¹ V/m² where it is small.", "Where the asymmetry is near 1, Vzz's sign and axis say little."]}, "run_times": {"this_property": ["r²SCAN single point with electric field gradients, 2 runs (4 atoms): 13 s (6,240 k-points) and 25 s (15,200 k-points) on 16 vCPUs (AMD EPYC).", "r²SCAN single point (4 atoms, 3,168 k-points): 24 s on 4 vCPUs (AMD EPYC).", "Together these used 12 vCPU-minutes."]}}